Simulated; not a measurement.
{"formula": "Ca5Y7Al16Cr2Si2O48", "space_group": "P1", "property": "electric field gradients and quadrupole couplings", "method": {"name": "r²SCAN+U (U = 1 eV on Cr)", "program": "dft", "known_error": "In our tests on 74 crystals, none a known magnet or with a U, 83 quadrupole couplings lay typically 10% from the measured ones, but small ones can be far off, and in four salts with nearly degenerate d orbitals Fe's Mössbauer splittings were mostly 1.6 to 3 times too large."}, "notes": ["The gradients are for atoms at rest. Vzz is the tensor's principal value of largest size. A coupling is the size of eQVzz/h, for the isotope's tabulated quadrupole moment Q (Stone, IAEA, INDC(NDS)-0833, 2021). A site's number counts its element's sites in the structure's order.", "The gradients are those of the magnetic state, whose order, uneven filling of the orbitals or slight distortion can give a site a gradient or an asymmetry that the structure's symmetry forbids. Where it makes a site's atoms differ, the largest is given. An NQR line leaves out the hyperfine field of that order, which would split it.", "The remaining notes are on the crystal's structure and ground state.", "r²SCAN+U can choose the wrong magnetic order, or give one to a crystal that really has none."], "caution": "Some of these results are doubtful; see the notes after them.", "values": {"sites": {"Ca1": {"Vzz_1e21_V_per_m2": -3.12, "asymmetry": 0.33, "isotope": "43Ca", "quadrupole_coupling_size_MHz": 3.08, "highest_NQR_line_MHz": 0.653}, "Ca2": {"Vzz_1e21_V_per_m2": -2.53, "asymmetry": 0.52, "isotope": "43Ca", "quadrupole_coupling_size_MHz": 2.49, "highest_NQR_line_MHz": 0.519}, "Ca3": {"Vzz_1e21_V_per_m2": -3.37, "asymmetry": 0.13, "isotope": "43Ca", "quadrupole_coupling_size_MHz": 3.32, "highest_NQR_line_MHz": 0.711}, "Ca4": {"Vzz_1e21_V_per_m2": 3.2, "asymmetry": 0.85, "isotope": "43Ca", "quadrupole_coupling_size_MHz": 3.16, "highest_NQR_line_MHz": 0.624}, "Ca5": {"Vzz_1e21_V_per_m2": -2.03, "asymmetry": 0.29, "isotope": "43Ca", "quadrupole_coupling_size_MHz": 2.0, "highest_NQR_line_MHz": 0.425}, "Y1": {"Vzz_1e21_V_per_m2": -8.76, "asymmetry": 0.52}, "Y2": {"Vzz_1e21_V_per_m2": -6.22, "asymmetry": 0.32}, "Y3": {"Vzz_1e21_V_per_m2": 8.14, "asymmetry": 0.86}, "Y4": {"Vzz_1e21_V_per_m2": -9.39, "asymmetry": 0.2}, "Y5": {"Vzz_1e21_V_per_m2": -7.99, "asymmetry": 0.92}, "Y6": {"Vzz_1e21_V_per_m2": -8.4, "asymmetry": 0.92}, "Y7": {"Vzz_1e21_V_per_m2": -8.81, "asymmetry": 0.94}, "Al1": {"Vzz_1e21_V_per_m2": 2.31, "asymmetry": 0.11, "Vzz_axis": "at 81° to its shortest bond (to O)", "isotope": "27Al", "quadrupole_coupling_size_MHz": 8.2, "highest_NQR_line_MHz": 2.45}, "Al2": {"Vzz_1e21_V_per_m2": -1.64, "asymmetry": 0.54, "Vzz_axis": "at 46° to its shortest bond (to O)", "isotope": "27Al", "quadrupole_coupling_size_MHz": 5.8, "highest_NQR_line_MHz": 1.66}, "Al3": {"Vzz_1e21_V_per_m2": 1.67, "asymmetry": 0.99, "isotope": "27Al", "quadrupole_coupling_size_MHz": 5.93, "highest_NQR_line_MHz": 1.57}, "Al4": {"Vzz_1e21_V_per_m2": 2.26, "asymmetry": 0.28, "Vzz_axis": "at 77° to its shortest bond (to O)", "isotope": "27Al", "quadrupole_coupling_size_MHz": 8.02, "highest_NQR_line_MHz": 2.37}, "Al5": {"Vzz_1e21_V_per_m2": -1.86, "asymmetry": 0.94, "Vzz_axis": "at 30° to its shortest bond (to O)", "isotope": "27Al", "quadrupole_coupling_size_MHz": 6.59, "highest_NQR_line_MHz": 1.76}, "Al6": {"Vzz_1e21_V_per_m2": 0.88, "asymmetry": 0.87, "Vzz_axis": "at 63° to its shortest bond (to O)", "isotope": "27Al", "quadrupole_coupling_size_MHz": 3.12, "highest_NQR_line_MHz": 0.842}, "Al7": {"Vzz_1e21_V_per_m2": 0.4, "asymmetry": 0.92, "Vzz_axis": "towards a neighbouring O", "isotope": "27Al", "quadrupole_coupling_size_MHz": 1.42, "highest_NQR_line_MHz": 0.381}, "Al8": {"Vzz_1e21_V_per_m2": 1.52, "asymmetry": 0.47, "Vzz_axis": "towards a neighbouring O", "isotope": "27Al", "quadrupole_coupling_size_MHz": 5.39, "highest_NQR_line_MHz": 1.56}, "Al9": {"Vzz_1e21_V_per_m2": 1.64, "asymmetry": 0.81, "Vzz_axis": "at 83° to its shortest bond (to O)", "isotope": "27Al", "quadrupole_coupling_size_MHz": 5.83, "highest_NQR_line_MHz": 1.59}, "Al10": {"Vzz_1e21_V_per_m2": -1.8, "asymmetry": 0.38, "Vzz_axis": "at 26° to its shortest bond (to O)", "isotope": "27Al", "quadrupole_coupling_size_MHz": 6.38, "highest_NQR_line_MHz": 1.86}, "Al11": {"Vzz_1e21_V_per_m2": -1.9, "asymmetry": 0.85, "Vzz_axis": "at 33° to its shortest bond (to O)", "isotope": "27Al", "quadrupole_coupling_size_MHz": 6.74, "highest_NQR_line_MHz": 1.83}, "Al12": {"Vzz_1e21_V_per_m2": -1.61, "asymmetry": 0.9, "Vzz_axis": "at 46° to its shortest bond (to O)", "isotope": "27Al", "quadrupole_coupling_size_MHz": 5.72, "highest_NQR_line_MHz": 1.54}, "Al13": {"Vzz_1e21_V_per_m2": -2.33, "asymmetry": 0.48, "Vzz_axis": "at 22° to its shortest bond (to O)", "isotope": "27Al", "quadrupole_coupling_size_MHz": 8.27, "highest_NQR_line_MHz": 2.38}, "Al14": {"Vzz_1e21_V_per_m2": 1.21, "asymmetry": 0.46, "Vzz_axis": "towards a neighbouring O", "isotope": "27Al", "quadrupole_coupling_size_MHz": 4.29, "highest_NQR_line_MHz": 1.24}, "Al15": {"Vzz_1e21_V_per_m2": -1.21, "asymmetry": 0.34, "Vzz_axis": "towards a neighbouring O", "isotope": "27Al", "quadrupole_coupling_size_MHz": 4.29, "highest_NQR_line_MHz": 1.26}, "Al16": {"Vzz_1e21_V_per_m2": 1.12, "asymmetry": 0.22, "Vzz_axis": "towards a neighbouring O", "isotope": "27Al", "quadrupole_coupling_size_MHz": 3.96, "highest_NQR_line_MHz": 1.18}, "Cr1": {"Vzz_1e21_V_per_m2": -10.2, "asymmetry": 0.47, "isotope": "53Cr", "quadrupole_coupling_size_MHz": 36.9, "highest_NQR_line_MHz": 19.1}, "Cr2": {"Vzz_1e21_V_per_m2": -8.64, "asymmetry": 0.04, "isotope": "53Cr", "quadrupole_coupling_size_MHz": 31.4, "highest_NQR_line_MHz": 15.7}, "Si1": {"Vzz_1e21_V_per_m2": 1.79, "asymmetry": 0.41}, "Si2": {"Vzz_1e21_V_per_m2": 1.55, "asymmetry": 0.79}, "O1": {"Vzz_1e21_V_per_m2": 4.36, "asymmetry": 0.95, "isotope": "17O", "quadrupole_coupling_size_MHz": 2.7, "highest_NQR_line_MHz": 0.72}, "O2": {"Vzz_1e21_V_per_m2": 3.92, "asymmetry": 0.56, "isotope": "17O", "quadrupole_coupling_size_MHz": 2.43, "highest_NQR_line_MHz": 0.691}, "O3": {"Vzz_1e21_V_per_m2": 6.4, "asymmetry": 0.4, "isotope": "17O", "quadrupole_coupling_size_MHz": 3.96, "highest_NQR_line_MHz": 1.15}, "O4": {"Vzz_1e21_V_per_m2": -3.37, "asymmetry": 0.98, "isotope": "17O", "quadrupole_coupling_size_MHz": 2.08, "highest_NQR_line_MHz": 0.553}, "O5": {"Vzz_1e21_V_per_m2": 4.5, "asymmetry": 0.86, "isotope": "17O", "quadrupole_coupling_size_MHz": 2.79, "highest_NQR_line_MHz": 0.754}, "O6": {"Vzz_1e21_V_per_m2": 3.3, "asymmetry": 0.35, "isotope": "17O", "quadrupole_coupling_size_MHz": 2.04, "highest_NQR_line_MHz": 0.598}, "O7": {"Vzz_1e21_V_per_m2": -3.39, "asymmetry": 1.0, "isotope": "17O", "quadrupole_coupling_size_MHz": 2.1, "highest_NQR_line_MHz": 0.555}, "O8": {"Vzz_1e21_V_per_m2": 3.04, "asymmetry": 0.47, "isotope": "17O", "quadrupole_coupling_size_MHz": 1.88, "highest_NQR_line_MHz": 0.543}, "O9": {"Vzz_1e21_V_per_m2": 5.61, "asymmetry": 0.36, "isotope": "17O", "quadrupole_coupling_size_MHz": 3.47, "highest_NQR_line_MHz": 1.02}, "O10": {"Vzz_1e21_V_per_m2": 5.84, "asymmetry": 0.54, "isotope": "17O", "quadrupole_coupling_size_MHz": 3.61, "highest_NQR_line_MHz": 1.03}, "O11": {"Vzz_1e21_V_per_m2": 3.76, "asymmetry": 0.73, "isotope": "17O", "quadrupole_coupling_size_MHz": 2.33, "highest_NQR_line_MHz": 0.643}, "O12": {"Vzz_1e21_V_per_m2": -3.13, "asymmetry": 0.9, "isotope": "17O", "quadrupole_coupling_size_MHz": 1.94, "highest_NQR_line_MHz": 0.522}, "O13": {"Vzz_1e21_V_per_m2": 2.86, "asymmetry": 0.29, "isotope": "17O", "quadrupole_coupling_size_MHz": 1.77, "highest_NQR_line_MHz": 0.523}, "O14": {"Vzz_1e21_V_per_m2": 6.14, "asymmetry": 0.16, "isotope": "17O", "quadrupole_coupling_size_MHz": 3.8, "highest_NQR_line_MHz": 1.13}, "O15": {"Vzz_1e21_V_per_m2": 3.39, "asymmetry": 0.33, "isotope": "17O", "quadrupole_coupling_size_MHz": 2.1, "highest_NQR_line_MHz": 0.616}, "O16": {"Vzz_1e21_V_per_m2": -5.84, "asymmetry": 0.87, "isotope": "17O", "quadrupole_coupling_size_MHz": 3.61, "highest_NQR_line_MHz": 0.977}, "O17": {"Vzz_1e21_V_per_m2": 6.01, "asymmetry": 0.45, "isotope": "17O", "quadrupole_coupling_size_MHz": 3.72, "highest_NQR_line_MHz": 1.08}, "O18": {"Vzz_1e21_V_per_m2": 2.82, "asymmetry": 0.63, "isotope": "17O", "quadrupole_coupling_size_MHz": 1.74, "highest_NQR_line_MHz": 0.491}, "O19": {"Vzz_1e21_V_per_m2": 2.55, "asymmetry": 0.72, "isotope": "17O", "quadrupole_coupling_size_MHz": 1.58, "highest_NQR_line_MHz": 0.437}, "O20": {"Vzz_1e21_V_per_m2": -3.31, "asymmetry": 0.98, "isotope": "17O", "quadrupole_coupling_size_MHz": 2.05, "highest_NQR_line_MHz": 0.544}, "O21": {"Vzz_1e21_V_per_m2": 2.93, "asymmetry": 0.84, "isotope": "17O", "quadrupole_coupling_size_MHz": 1.81, "highest_NQR_line_MHz": 0.492}, "O22": {"Vzz_1e21_V_per_m2": 3.08, "asymmetry": 0.36, "isotope": "17O", "quadrupole_coupling_size_MHz": 1.9, "highest_NQR_line_MHz": 0.558}, "O23": {"Vzz_1e21_V_per_m2": 4.11, "asymmetry": 0.81, "isotope": "17O", "quadrupole_coupling_size_MHz": 2.55, "highest_NQR_line_MHz": 0.694}, "O24": {"Vzz_1e21_V_per_m2": 2.6, "asymmetry": 0.96, "isotope": "17O", "quadrupole_coupling_size_MHz": 1.61, "highest_NQR_line_MHz": 0.429}, "O25": {"Vzz_1e21_V_per_m2": -2.72, "asymmetry": 0.79, "isotope": "17O", "quadrupole_coupling_size_MHz": 1.69, "highest_NQR_line_MHz": 0.462}, "O26": {"Vzz_1e21_V_per_m2": 5.83, "asymmetry": 0.36, "isotope": "17O", "quadrupole_coupling_size_MHz": 3.61, "highest_NQR_line_MHz": 1.06}, "O27": {"Vzz_1e21_V_per_m2": 4.1, "asymmetry": 0.14, "isotope": "17O", "quadrupole_coupling_size_MHz": 2.54, "highest_NQR_line_MHz": 0.759}, "O28": {"Vzz_1e21_V_per_m2": 2.78, "asymmetry": 0.82, "isotope": "17O", "quadrupole_coupling_size_MHz": 1.72, "highest_NQR_line_MHz": 0.469}, "O29": {"Vzz_1e21_V_per_m2": 2.77, "asymmetry": 0.91, "isotope": "17O", "quadrupole_coupling_size_MHz": 1.71, "highest_NQR_line_MHz": 0.46}, "O30": {"Vzz_1e21_V_per_m2": 3.09, "asymmetry": 0.88, "isotope": "17O", "quadrupole_coupling_size_MHz": 1.91, "highest_NQR_line_MHz": 0.515}, "O31": {"Vzz_1e21_V_per_m2": -2.47, "asymmetry": 0.94, "isotope": "17O", "quadrupole_coupling_size_MHz": 1.53, "highest_NQR_line_MHz": 0.409}, "O32": {"Vzz_1e21_V_per_m2": 4.48, "asymmetry": 0.4, "isotope": "17O", "quadrupole_coupling_size_MHz": 2.77, "highest_NQR_line_MHz": 0.807}, "O33": {"Vzz_1e21_V_per_m2": 2.54, "asymmetry": 0.85, "isotope": "17O", "quadrupole_coupling_size_MHz": 1.57, "highest_NQR_line_MHz": 0.427}, "O34": {"Vzz_1e21_V_per_m2": 5.65, "asymmetry": 0.33, "isotope": "17O", "quadrupole_coupling_size_MHz": 3.49, "highest_NQR_line_MHz": 1.03}, "O35": {"Vzz_1e21_V_per_m2": 4.87, "asymmetry": 0.4, "isotope": "17O", "quadrupole_coupling_size_MHz": 3.01, "highest_NQR_line_MHz": 0.877}, "O36": {"Vzz_1e21_V_per_m2": 3.63, "asymmetry": 0.53, "isotope": "17O", "quadrupole_coupling_size_MHz": 2.24, "highest_NQR_line_MHz": 0.641}, "O37": {"Vzz_1e21_V_per_m2": 6.09, "asymmetry": 0.53, "isotope": "17O", "quadrupole_coupling_size_MHz": 3.77, "highest_NQR_line_MHz": 1.08}, "O38": {"Vzz_1e21_V_per_m2": 4.9, "asymmetry": 0.31, "isotope": "17O", "quadrupole_coupling_size_MHz": 3.04, "highest_NQR_line_MHz": 0.894}, "O39": {"Vzz_1e21_V_per_m2": 2.37, "asymmetry": 0.95, "isotope": "17O", "quadrupole_coupling_size_MHz": 1.47, "highest_NQR_line_MHz": 0.391}, "O40": {"Vzz_1e21_V_per_m2": 3.05, "asymmetry": 0.55, "isotope": "17O", "quadrupole_coupling_size_MHz": 1.89, "highest_NQR_line_MHz": 0.539}, "O41": {"Vzz_1e21_V_per_m2": 6.06, "asymmetry": 0.38, "isotope": "17O", "quadrupole_coupling_size_MHz": 3.75, "highest_NQR_line_MHz": 1.1}, "O42": {"Vzz_1e21_V_per_m2": 3.84, "asymmetry": 0.39, "isotope": "17O", "quadrupole_coupling_size_MHz": 2.38, "highest_NQR_line_MHz": 0.693}, "O43": {"Vzz_1e21_V_per_m2": 4.82, "asymmetry": 0.51, "isotope": "17O", "quadrupole_coupling_size_MHz": 2.99, "highest_NQR_line_MHz": 0.856}, "O44": {"Vzz_1e21_V_per_m2": 2.8, "asymmetry": 0.73, "isotope": "17O", "quadrupole_coupling_size_MHz": 1.73, "highest_NQR_line_MHz": 0.479}, "O45": {"Vzz_1e21_V_per_m2": -3.58, "asymmetry": 0.79, "isotope": "17O", "quadrupole_coupling_size_MHz": 2.21, "highest_NQR_line_MHz": 0.606}, "O46": {"Vzz_1e21_V_per_m2": 4.56, "asymmetry": 0.53, "isotope": "17O", "quadrupole_coupling_size_MHz": 2.82, "highest_NQR_line_MHz": 0.807}, "O47": {"Vzz_1e21_V_per_m2": 3.44, "asymmetry": 0.44, "isotope": "17O", "quadrupole_coupling_size_MHz": 2.13, "highest_NQR_line_MHz": 0.617}, "O48": {"Vzz_1e21_V_per_m2": 2.68, "asymmetry": 0.63, "isotope": "17O", "quadrupole_coupling_size_MHz": 1.66, "highest_NQR_line_MHz": 0.466}}}, "structure": {"cell": {"a": 10.391, "b": 10.394, "c": 10.425, "alpha": 109.4, "beta": 109.49, "gamma": 109.46}, "sites": [["Ca", "1a", 0, 0, 0], ["Ca", "1a", 0.003, 0.3866, 0.1351], ["Ca", "1a", 0.1223, 0.7496, 0.1284], ["Ca", "1a", 0.129, 0.2592, 0.6297], ["Ca", "1a", 0.2449, 0.8786, 0.8772], ["Y", "1a", 0.2476, 0.7617, 0.5067], ["Y", "1a", 0.4983, 0.506, 0.0016], ["Y", "1a", 0.5001, 0.3777, 0.6276], ["Y", "1a", 0.6208, 0.0071, 0.8813], ["Y", "1a", 0.6323, 0.5144, 0.3804], ["Y", "1a", 0.7531, 0.8861, 0.3801], ["Y", "1a", 0.7518, 0.2598, 0.5036], ["Al", "1a", 0.0005, 0.8766, 0.6293], ["Al", "1a", 0.0018, 0.5079, 0.505], ["Al", "1a", 0.1264, 0.0075, 0.3843], ["Al", "1a", 0.1338, 0.5141, 0.8854], ["Al", "1a", 0.2567, 0.2582, 0.0068], ["Al", "1a", 0.3744, 0.6398, 0.7558], ["Al", "1a", 0.3749, 0.1338, 0.7552], ["Al", "1a", 0.378, 0.6323, 0.2542], ["Al", "1a", 0.5007, 0.0049, 0.5058], ["Al", "1a", 0.5041, 0.8826, 0.1275], ["Al", "1a", 0.6229, 0.7547, 0.6271], ["Al", "1a", 0.6294, 0.2602, 0.1298], ["Al", "1a", 0.7531, 0.3871, 0.8812], ["Al", "1a", 0.8757, 0.6307, 0.7532], ["Al", "1a", 0.8796, 0.1352, 0.2626], ["Al", "1a", 0.8819, 0.6315, 0.2528], ["Cr", "1a", 0.3673, 0.1208, 0.2474], ["Cr", "1a", 0.8831, 0.1379, 0.7622], ["Si", "1a", 0.2506, 0.3838, 0.3813], ["Si", "1a", 0.7506, 0.7582, 0.0025], ["O", "1a", 0.0555, 0.2127, 0.9461], ["O", "1a", 0.0673, 0.6445, 0.8686], ["O", "1a", 0.07, 0.2396, 0.2552], ["O", "1a", 0.0758, 0.8132, 0.3381], ["O", "1a", 0.181, 0.0196, 0.2401], ["O", "1a", 0.1863, 0.5478, 0.0764], ["O", "1a", 0.1947, 0.9353, 0.6696], ["O", "1a", 0.197, 0.6494, 0.6518], ["O", "1a", 0.2566, 0.1125, 0.054], ["O", "1a", 0.2676, 0.5274, 0.3442], ["O", "1a", 0.2827, 0.5189, 0.8357], ["O", "1a", 0.2835, 0.1553, 0.5747], ["O", "1a", 0.298, 0.2524, 0.8564], ["O", "1a", 0.3013, 0.4401, 0.5667], ["O", "1a", 0.3625, 0.8088, 0.3602], ["O", "1a", 0.3645, 0.9393, 0.1437], ["O", "1a", 0.3826, 0.3311, 0.3684], ["O", "1a", 0.4009, 0.4531, 0.1589], ["O", "1a", 0.4607, 0.0181, 0.6592], ["O", "1a", 0.4613, 0.8352, 0.9357], ["O", "1a", 0.4768, 0.7547, 0.6762], ["O", "1a", 0.4818, 0.1219, 0.935], ["O", "1a", 0.4959, 0.1519, 0.456], ["O", "1a", 0.4998, 0.7325, 0.174], ["O", "1a", 0.5571, 0.338, 0.8361], ["O", "1a", 0.5662, 0.6258, 0.8598], ["O", "1a", 0.5723, 0.2537, 0.2743], ["O", "1a", 0.5798, 0.7164, 0.4352], ["O", "1a", 0.6693, 0.6067, 0.6313], ["O", "1a", 0.6798, 0.4566, 0.175], ["O", "1a", 0.6962, 0.0364, 0.2775], ["O", "1a", 0.6997, 0.054, 0.5571], ["O", "1a", 0.755, 0.4279, 0.7296], ["O", "1a", 0.7592, 0.7167, 0.144], ["O", "1a", 0.7732, 0.9559, 0.7702], ["O", "1a", 0.776, 0.2062, 0.1379], ["O", "1a", 0.7905, 0.941, 0.0563], ["O", "1a", 0.7922, 0.2274, 0.8651], ["O", "1a", 0.8528, 0.5127, 0.5507], ["O", "1a", 0.8555, 0.7343, 0.4293], ["O", "1a", 0.8755, 0.74, 0.9475], ["O", "1a", 0.8922, 0.5307, 0.074], ["O", "1a", 0.9511, 0.0298, 0.6424], ["O", "1a", 0.9544, 0.3126, 0.4552], ["O", "1a", 0.9705, 0.0458, 0.3718], ["O", "1a", 0.9738, 0.3121, 0.7432], ["O", "1a", 0.9813, 0.8234, 0.7663], ["O", "1a", 0.9954, 0.5552, 0.3571]], "relaxed_in": "r²SCAN+U (U = 1 eV on Cr)", "starting_structure": "a calculated one from the Materials Project"}, "ground_state": {"method": "r²SCAN+U", "program": "dft", "energy_above_hull_meV_per_atom": 32, "magnetic_order": "ferromagnetic", "kind_of_order_is_decided_in_this_method": false}, "notes_on_the_results": {"notes": ["By Löwdin's projections, Al1's p orbital along the axis of Vzz holds 0.39 electrons, and the two across it 0.43 each on average; Al13's p orbital along the axis of Vzz holds 0.44 electrons, and the two across it 0.40 each on average; Al4's p orbital along the axis of Vzz holds 0.40 electrons, and the two across it 0.42 each on average. These counts move charge from anions to cations, so they compare only between sites with like neighbours, and to about 0.03 electron. In our tests an imbalance of under 0.2 electron followed the gradient poorly.", "Where the asymmetry is near 1, Vzz's sign and axis say little.", "The remaining notes are on the crystal's structure and ground state.", "The magnetic order is undecided, since the lowest states are too close to rank with confidence.", "The electrons with a U may settle in several states, and this is the lowest that a search found in this cell.", "In our tests on oxides of tetravalent or pentavalent Cr, so narrow a gap in r²SCAN with a U was typically a quarter of HSE06's. So it may be several times too narrow, though the only one that we could set against measurement was too wide."]}, "run_times": {"this_property": ["r²SCAN+U single point with electric field gradients (80 atoms, 4×4×4 k-mesh, spin-polarised): 19 min on 16 vCPUs (Intel Xeon).", "r²SCAN+U single point (80 atoms, 4×4×4 k-mesh, spin-polarised): 18 min on 32 vCPUs (Intel Xeon).", "Together these used 15 vCPU-hours."]}}